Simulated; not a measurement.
{"formula": "MgRhGe2", "space_group": "Cmcm", "property": "orbital make-up of the electronic states", "method": {"name": "r²SCAN, with Löwdin's projections of the states", "program": "our DFT code", "known_error": "In our tests on 61 crystals, our DFT code and VASP agreed within 0.05 eV on a centre and 1 point on a share nine times in ten, but another choice of orbitals often changes a share by 10 to 60% of itself, and typically moves a centre by 0.1 eV, or by 0.3 for an early metal's d and 0.7 for a metal's p."}, "notes": ["Our DFT code projects the states on free atoms' orbitals, made orthogonal by Löwdin's method, and our own script averages over energy, so counts and shares are approximate.", "A shell's centre is the mean energy of the middle 80% of its filled states, over all its element's atoms, and its marks are the means around their 10% and 90% points. Its count includes its share of the bonds, so a formally empty shell has one too.", "Energies are from the Fermi level, and states are counted down to −12 eV, or −17 for Ge 4s and Ge 4p. A shell may have gaps between its marks, so its centre is a mean and needn't be a level. Weight in a distant band can pull a mark far out, and the centre too.", "Densities of states are of both spins, and are converged to about 5%, except beside narrow peaks and in dips. Those at the Fermi level are averaged over about 0.1 eV, so beside a steep edge they take in its tail.", "The rest of the states lies in shells that aren't named, such as most elements' outer s, or in no orbital, as between the atoms. Most metals' empty p shells aren't projected on, so their neighbours' counts and shares take in part of that weight."], "values": {"filled_shells": {"Rh 4d": {"electrons_per_atom": 8.5, "centre_eV": -3.19, "lower_mark_eV": -5.4, "upper_mark_eV": -1.5}, "Ge 4s": {"electrons_per_atom": 1.5, "centre_eV": -8.93, "lower_mark_eV": -11.5, "upper_mark_eV": -3.2}, "Ge 4p": {"electrons_per_atom": 3.0, "centre_eV": -3.84, "lower_mark_eV": -8.2, "upper_mark_eV": -0.9}}, "states_at_the_fermi_level_per_eV_per_atom": 0.33, "mean_states_per_eV_per_atom_in_ranges_from_the_fermi_level": {"−1.5 to 0 eV": 0.37, "−0.3 to 0 eV": 0.29, "0 to 0.3 eV": 0.3, "0 to 1.5 eV": 0.29}, "shares_at_the_fermi_level_percent": {"Ge 4p": 43, "Rh 4d": 33, "Ge 4s": 11, "the rest": 13}, "states_at_the_fermi_level_per_eV_per_atom_of_its_element": {"Rh 4d": 0.43, "Ge 4s": 0.072, "Ge 4p": 0.29}}, "structure": {"cell": {"a": 3.789, "b": 9.224, "c": 7.572}, "sites": [["Mg", "4c", 0, 0.0702, 0.25], ["Rh", "4c", 0, 0.7861, 0.25], ["Ge", "8f", 0, 0.3582, 0.0415]], "relaxed_in": "r²SCAN", "starting_structure": "a calculated one from the Alexandria database"}, "ground_state": {"method": "r²SCAN", "program": "our DFT code", "energy_above_hull_meV_per_atom": 43, "magnetic_order": "none"}, "notes_on_the_results": {"notes": ["Within 1.5 eV of the Fermi level the density of states, per eV and atom and averaged over about 0.1 eV, is highest (0.44) at the lower end of that range. Within 1.5 eV of the Fermi level it is lowest (0.26) at +0.55 eV."]}, "run_times": {"this_property": ["Our DFT code, r²SCAN single point with density of states (8 atoms, 500 k-points, 3,249-point k-mesh for the density of states): 24 s on 16 vCPUs (AMD EPYC)."]}}